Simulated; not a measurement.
{"formula": "Pt8Au", "space_group": "Immm", "property": "Mössbauer parameters", "of": {"nucleus": "197Au"}, "method": {"name": "r²SCAN", "program": "dft", "known_error": "Those of linear gold(I) were 11 to 38% too small, and those of square-planar gold(III) up to 1.9 mm/s off, most of all where the measured one is near zero."}, "notes": ["Spin–orbit coupling is left out, which can move the gradients at and beside Pt and Au. In our tests it moved some heavy elements' by next to nothing, and Bi's in Bi₂Se₃ by over half."], "structure": {"cell": {"a": 2.783, "b": 8.451, "c": 11.87}, "sites": [["Pt", "4g", 0, 0.3335, 0], ["Pt", "4i", 0, 0, 0.3336], ["Pt", "8l", 0, 0.3326, 0.3319], ["Au", "2a", 0, 0, 0]], "relaxed_in": "r²SCAN", "starting_structure": "a calculated one from the Alexandria database"}, "values": {"sites": {"Au": {"isomer_shift_mm_per_s": null, "quadrupole_splitting_mm_per_s": 0.17, "Vzz_1e21_V_per_m2": 1.55, "asymmetry": 0.39, "Vzz_axis": "along a (towards a neighbouring Au)"}}}, "ground_state": {"method": "r²SCAN", "program": "dft", "energy_above_hull_meV_per_atom": 30, "magnetic_order": "none"}, "notes_on_the_results": {"notes": ["The parameters are for atoms at rest. Velocities are for the γ ray of 77.3 keV. The splitting has the sign of eQVzz, for the ground level's tabulated quadrupole moment Q of +547 mb (Stone, IAEA, INDC(NDS)-0833, 2021).", "At Au the isomer shift comes out as −0.33 mm/s.", "By Löwdin's projections in the DFT code, Au's d orbitals hold 9.67 electrons, and dxy + dx²−y² − (dxz + dyz)/2 − dz² is −0.02, with z along the axis of Vzz. These counts move charge from anions to cations, so they compare only between sites with like neighbours, and to about 0.03 electron. A positive imbalance makes Vzz more positive, but uneven p orbitals, which aren't counted, often outweigh it.", "The isomer shift is against a source in Pt, from the density at the nucleus by a straight line that is fitted to the measured shifts of 12 sites. It misses those by nearly a fifth of their range, so the shift isn't given as a value."]}, "run_times": {"this_property": ["r²SCAN single point with electric field gradients (9 atoms, 3,000 k-points): 29 s on 16 vCPUs (Intel Xeon).", "r²SCAN single point with electric field gradients on a coarser k-mesh as a check (9 atoms, 1,536 k-points): 2.2 min on 4 vCPUs (Intel Xeon).", "r²SCAN single point (9 atoms, 648 k-points): 41 s on 4 vCPUs (AMD EPYC).", "Together these used 19 vCPU-minutes."]}}